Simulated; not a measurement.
{"material": "amorphous SiO₂/largely crystalline HfO₂ with an oxide layer of 50% Lu and 50% Nb", "family": "dipole layers between amorphous silica and largely crystalline hafnia", "design": {"dopant": "Nb", "codopant": "Lu", "share": 50}, "added_cations_1e14_per_cm2": {"Lu": 3.63, "Nb": 3.63}, "method": "Learned potentials made this structure. NEP89 quenched the two films, and PET-MAD relaxed them, and then, with every mass set to 25 u, melted the middle of the stack at 5000 K, held it at 3200 K for 4.5 ps, cooled it to 1400 K in 9 ps and then to 100 K, and relaxed it. r²SCAN at 500 eV (PAW, Γ point, dipole correction) then relaxed it for up to 12 steps, towards 0.12 eV/Å. Atoms tagged 0 stayed where the potentials put them, and those tagged 2 moved as one body. The undoped stacks' and crystalline oxides' values were calculated beforehand in the DFT code, with the same PAW files. A threshold shift is the vacuum step of a blank, which is the same stack with a layer of HfO₂, less this stack's.", "check_against_measurements": "This method missed its check: for six elements, differences between mean shifts were 0.32 V off, where 0.25 was allowed and predicting no change gives 0.44. That supports a large change's direction, and not its size. The other quantities are unchecked. No measured shift was compared for Lu. No measured shift was compared for Nb.", "limits": "There is no silicon channel, gate metal or fixed charge, and the layer was put at the interface by hand. The potentials have no explicit long-range electrostatics. PET-MAD's energies favour large dipoles more than r²SCAN's do, so it probably exaggerates differences between layers. The slab's free faces can set its gap. The melt's height is fixed by an assumed volume for each oxide, which the added thickness mostly repeats.", "note": "This is one small glass. Its step scatters from glass to glass by 0.6 to 1.2 V, depending on the layer, so only the mean of many is a prediction. A state's shares are as the DFT code divides it among the atoms, and another division would give other shares.", "zero_of_the_shifts": "The blank only adds HfO₂ to HfO₂, which should shift nothing, yet its vacuum step lies 0.26 ± 0.05 V from that of the stack with no layer, for an unknown cause. So the zero of these shifts is unsure by about that much, and those from the blank were mostly more negative than the measured ones.", "threshold_shift_of_all_cells_V": {"mean": 0.104, "standard_error": 0.074, "cells": 128, "mean_from_the_stack_with_no_layer": 0.369}, "r2SCAN": {"vacuum_step_hafnia_less_silica_eV": -1.454, "slab_gap_eV": 3.304, "highest_filled_state_shares": {"O": 0.87, "Si": 0.0, "Hf": 0.03, "Lu": 0.08, "Nb": 0.0}, "lowest_empty_state_shares": {"O": 0.3, "Si": 0.0, "Hf": 0.05, "Lu": 0.02, "Nb": 0.63}, "threshold_shift_V": 0.57, "largest_force_left_eV_per_angstrom": 0.105, "dopants": {"Lu": {"effective_coordination_number": 5.71, "oxygen_bond_angstrom": 2.238, "share_of_its_oxygens_on_Si": 0.05, "share_of_its_oxygens_on_Hf": 0.58}, "Nb": {"effective_coordination_number": 4.34, "oxygen_bond_angstrom": 1.905, "share_of_its_oxygens_on_Si": 0.06, "share_of_its_oxygens_on_Hf": 0.47}}, "Si_O_Si_bridges": 47, "oxygens_on_one_Si": 2, "O_O_bonds": 0}, "structure_from_the_learned_potentials": {"cell_angstrom": [10.5, 10.5, 29.0], "elements": "O Si O O O O Si O O O Si O O Si O O Si Si Si O O Si O O O Si Si O Si O O O Si O O Si Si O O Si O Si O Si O O O O Si Si O O Si O O Si O O Si O O O O O O O Si O O O Si O O O Hf O O O O O Hf O O Hf O O Hf O O O Hf O O O Hf O O O Hf O Hf O O O O O O O O O O O Hf O O Hf Hf Hf O O Hf O O Hf Hf Hf Hf Hf Hf Hf O O O Hf Hf Hf O O O O O O Hf O O Lu O O Lu O O Nb Nb O O O O Nb O O O O Nb Lu O O Lu O", "tags": "010010001011001101110100101100110100100110001000000100100001011101101111112212221112112212212112212111222112122222112122222121222111111121111212111111111111111111111111", "positions_angstrom": [[7.891, 5.193, 6.166], [9.36, 1.739, 10.216], [6.822, 0.282, 7.896], [1.609, 0.13, 7.846], [1.83, 1.648, 10.137], [0.536, 1.276, 5.725], [8.693, 3.921, 6.83], [8.406, 7.182, 7.867], [3.122, 9.165, 11.924], [0.491, 7.145, 7.76], [8.871, 4.571, 9.962], [7.834, 1.714, 9.699], [2.058, 3.404, 5.216], [9.74, 7.282, 8.806], [9.606, 6.06, 9.956], [7.071, 8.826, 9.656], [4.563, 2.6, 8.105], [1.932, 8.167, 12.512], [3.13, 5.367, 11.372], [7.332, 4.478, 10.521], [5.439, 8.671, 7.599], [9.781, 9.321, 11.103], [3.94, 5.146, 5.077], [1.858, 6.798, 5.486], [5.479, 5.833, 9.159], [4.308, 0.776, 5.776], [6.099, 5.524, 10.644], [4.469, 2.337, 15.348], [6.03, 9.64, 8.75], [7.02, 7.79, 5.693], [5.666, 8.817, 11.874], [3.675, 1.544, 12.077], [7.302, 1.797, 8.162], [9.788, 8.702, 9.59], [4.41, 7.724, 5.331], [0.564, 7.515, 6.163], [7.074, 8.314, 11.171], [9.622, 7.086, 5.535], [4.414, 2.258, 5.027], [3.058, 2.434, 10.904], [9.728, 0.458, 11.171], [1.221, 1.483, 8.649], [6.127, 2.892, 8.202], [3.434, 6.524, 5.813], [2.409, 6.599, 12.241], [3.928, 3.719, 7.15], [5.436, 10.142, 5.419], [4.317, 1.161, 7.368], [8.194, 6.815, 6.287], [3.628, 3.622, 5.561], [8.135, 2.38, 6.878], [0.577, 8.628, 11.755], [0.884, 2.815, 6.145], [3.536, 6.479, 7.423], [10.131, 1.438, 8.833], [1.424, 10.497, 6.224], [8.848, 4.271, 8.391], [2.868, 0.084, 5.488], [5.616, 8.594, 5.982], [9.635, 3.297, 10.703], [0.703, 9.109, 5.906], [6.95, 6.741, 11.287], [6.184, 0.416, 13.609], [4.875, 10.177, 9.81], [10.112, 3.799, 6.057], [4.036, 2.726, 9.627], [3.982, 6.464, 8.957], [1.507, 2.741, 7.661], [4.031, 7.835, 9.852], [8.414, 8.832, 11.895], [4.344, 9.044, 10.873], [2.867, 5.631, 9.786], [7.903, 6.299, 15.004], [5.945, 4.917, 16.555], [10.078, 0.627, 22.443], [8.33, 10.011, 22.156], [4.226, 1.286, 17.742], [6.578, 9.689, 23.968], [8.329, 7.288, 21.964], [8.325, 2.038, 21.957], [9.826, 4.64, 18.783], [6.768, 0.946, 20.261], [5.468, 3.13, 18.965], [4.827, 8.542, 23.545], [10.299, 0.678, 20.173], [1.559, 8.568, 14.059], [1.326, 8.544, 23.549], [1.326, 4.765, 22.159], [2.944, 0.822, 20.344], [4.827, 10.012, 22.154], [8.326, 3.289, 23.543], [7.899, 3.295, 15.726], [8.328, 4.763, 22.157], [9.054, 0.987, 17.826], [8.353, 7.384, 19.7], [3.078, 1.996, 23.913], [3.082, 7.248, 23.921], [7.774, 8.811, 18.449], [6.577, 5.876, 22.448], [5.208, 6.762, 14.231], [1.542, 5.001, 16.545], [1.538, 1.144, 18.007], [4.825, 4.764, 22.158], [6.574, 7.248, 23.916], [6.576, 1.997, 23.911], [10.274, 8.398, 19.595], [6.584, 0.426, 16.874], [4.823, 7.289, 21.961], [8.371, 6.08, 18.152], [4.825, 2.038, 21.957], [10.074, 1.995, 23.916], [1.326, 10.013, 22.156], [3.077, 0.627, 22.442], [1.324, 7.291, 21.966], [2.856, 3.505, 19.995], [4.654, 7.708, 19.828], [8.328, 8.541, 23.547], [2.728, 2.144, 16.535], [3.076, 9.69, 23.969], [1.324, 2.04, 21.959], [4.826, 3.289, 23.543], [10.079, 9.688, 23.972], [10.074, 7.246, 23.925], [1.305, 7.041, 19.904], [10.076, 5.879, 22.451], [1.346, 2.262, 19.816], [1.325, 3.291, 23.545], [6.579, 0.626, 22.441], [3.076, 5.879, 22.45], [4.813, 1.216, 19.689], [10.044, 3.243, 20.258], [8.284, 3.353, 18.396], [2.273, 9.375, 16.953], [8.585, 1.825, 19.712], [4.118, 4.59, 19.009], [4.4, 0.937, 13.874], [6.576, 4.437, 23.971], [6.477, 6.767, 20.226], [2.441, 8.573, 19.439], [9.934, 6.002, 20.344], [3.259, 4.061, 17.283], [10.076, 4.436, 23.973], [0.969, 9.778, 18.607], [3.075, 4.437, 23.972], [2.882, 6.26, 15.767], [9.847, 2.474, 16.345], [10.273, 0.641, 15.222], [4.955, 9.581, 19.198], [6.076, 2.566, 16.781], [2.57, 3.861, 11.599], [4.472, 6.517, 18.255], [7.951, 5.181, 16.308], [8.198, 9.89, 16.993], [10.332, 9.292, 16.984], [5.6, 8.021, 16.429], [4.356, 9.68, 14.865], [1.355, 3.259, 15.538], [1.088, 9.85, 15.447], [4.776, 5.284, 11.583], [9.917, 4.828, 16.481], [0.756, 3.411, 18.05], [3.187, 6.139, 20.362], [4.786, 6.41, 15.926], [6.208, 8.841, 14.294], [2.376, 0.74, 15.111], [1.057, 5.96, 18.263], [4.445, 9.719, 17.02], [8.047, 9.128, 15.367]]}, "structure_after_r2SCAN": {"cell_angstrom": [10.5, 10.5, 29.0], "elements": "O Si O O O O Si O O O Si O O Si O O Si Si Si O O Si O O O Si Si O Si O O O Si O O Si Si O O Si O Si O Si O O O O Si Si O O Si O O Si O O Si O O O O O O O Si O O O Si O O O Hf O O O O O Hf O O Hf O O Hf O O O Hf O O O Hf O O O Hf O Hf O O O O O O O O O O O Hf O O Hf Hf Hf O O Hf O O Hf Hf Hf Hf Hf Hf Hf O O O Hf Hf Hf O O O O O O Hf O O Lu O O Lu O O Nb Nb O O O O Nb O O O O Nb Lu O O Lu O", "tags": "010010001011001101110100101100110100100110001000000100100001011101101111112212221112112212212112212111222112122222112122222121222111111121111212111111111111111111111111", "positions_angstrom": [[7.891, 5.193, 6.166], [9.346, 1.709, 10.248], [6.822, 0.282, 7.896], [1.609, 0.13, 7.846], [1.882, 1.63, 10.131], [0.536, 1.276, 5.725], [8.693, 3.921, 6.83], [8.406, 7.182, 7.867], [2.999, 9.174, 11.645], [0.491, 7.145, 7.76], [8.887, 4.553, 9.966], [7.833, 1.712, 9.699], [2.058, 3.404, 5.216], [9.74, 7.282, 8.806], [9.616, 6.046, 9.943], [7.119, 8.897, 9.651], [4.563, 2.6, 8.105], [1.978, 8.186, 12.456], [3.14, 5.338, 11.374], [7.355, 4.444, 10.546], [5.439, 8.671, 7.599], [9.756, 9.273, 11.171], [3.94, 5.146, 5.077], [1.858, 6.798, 5.486], [5.453, 5.665, 9.108], [4.308, 0.776, 5.776], [6.093, 5.458, 10.598], [5.387, 2.626, 14.929], [6.03, 9.64, 8.75], [7.02, 7.79, 5.693], [5.619, 8.886, 11.79], [3.948, 1.564, 11.942], [7.302, 1.797, 8.162], [9.81, 8.662, 9.659], [4.41, 7.724, 5.331], [0.564, 7.515, 6.163], [6.997, 8.306, 11.129], [9.622, 7.086, 5.535], [4.414, 2.258, 5.027], [3.115, 2.426, 10.884], [9.699, 0.408, 11.195], [1.221, 1.483, 8.649], [6.127, 2.892, 8.202], [3.434, 6.524, 5.813], [2.443, 6.599, 12.234], [3.928, 3.719, 7.15], [5.436, 10.142, 5.419], [4.317, 1.161, 7.368], [8.194, 6.815, 6.287], [3.628, 3.622, 5.561], [8.135, 2.38, 6.878], [0.489, 8.572, 11.932], [0.884, 2.815, 6.145], [3.536, 6.479, 7.423], [10.14, 1.416, 8.874], [1.424, 10.497, 6.224], [8.848, 4.271, 8.391], [2.868, 0.084, 5.488], [5.616, 8.594, 5.982], [9.645, 3.272, 10.709], [0.703, 9.109, 5.906], [6.903, 6.742, 11.121], [6.986, 0.701, 13.064], [4.827, 10.187, 9.722], [10.112, 3.799, 6.057], [4.032, 2.801, 9.599], [3.999, 6.39, 8.942], [1.507, 2.741, 7.661], [4.168, 7.764, 9.799], [8.344, 8.775, 11.936], [4.326, 9.038, 10.768], [2.857, 5.622, 9.796], [8.895, 6.662, 14.621], [6.896, 5.292, 16.172], [11.022, 1.059, 22.07], [9.275, 10.443, 21.783], [5.156, 1.641, 17.359], [7.523, 10.121, 23.595], [9.274, 7.719, 21.591], [9.27, 2.469, 21.584], [10.751, 5.078, 18.418], [7.7, 1.382, 19.899], [6.369, 3.483, 18.57], [5.772, 8.973, 23.172], [11.242, 1.118, 19.793], [1.976, 8.698, 14.002], [2.271, 8.975, 23.176], [2.271, 5.196, 21.786], [3.845, 1.208, 19.938], [5.772, 10.444, 21.78], [9.271, 3.72, 23.17], [8.844, 3.677, 15.416], [9.273, 5.194, 21.783], [9.884, 1.521, 17.467], [9.317, 7.823, 19.341], [4.023, 2.428, 23.539], [4.027, 7.679, 23.548], [8.742, 9.326, 18.21], [7.522, 6.308, 22.074], [6.28, 7.186, 13.929], [2.506, 5.388, 16.172], [2.461, 1.574, 17.621], [5.77, 5.196, 21.784], [7.519, 7.68, 23.543], [7.521, 2.428, 23.537], [11.28, 8.812, 19.282], [7.493, 0.798, 16.427], [5.768, 7.72, 21.588], [9.341, 6.563, 17.765], [5.77, 2.47, 21.583], [11.018, 2.427, 23.542], [2.271, 10.445, 21.783], [4.021, 1.059, 22.068], [2.269, 7.722, 21.593], [3.771, 3.94, 19.646], [5.612, 8.086, 19.463], [9.273, 8.972, 23.174], [3.663, 2.482, 16.126], [4.021, 10.121, 23.596], [2.268, 2.472, 21.586], [5.77, 3.72, 23.169], [11.024, 10.119, 23.599], [11.019, 7.677, 23.552], [2.277, 7.417, 19.535], [11.021, 6.31, 22.077], [2.263, 2.715, 19.428], [2.27, 3.722, 23.172], [7.524, 1.057, 22.068], [4.021, 6.31, 22.076], [5.742, 1.566, 19.302], [10.984, 3.69, 19.905], [9.141, 3.874, 18.129], [3.161, 9.719, 16.686], [9.491, 2.306, 19.359], [5.053, 4.963, 18.632], [5.209, 1.174, 13.502], [7.521, 4.868, 23.597], [7.445, 7.149, 19.864], [3.455, 8.951, 19.151], [10.894, 6.428, 19.973], [4.184, 4.4, 16.928], [11.021, 4.868, 23.599], [2.002, 10.217, 18.408], [4.02, 4.868, 23.599], [3.887, 6.605, 15.402], [10.8, 2.893, 15.972], [11.12, 1.017, 14.938], [5.913, 9.965, 18.838], [6.991, 2.953, 16.388], [2.593, 3.825, 11.617], [5.42, 6.889, 17.88], [8.914, 5.589, 15.955], [9.139, 10.349, 16.699], [11.236, 9.806, 16.824], [6.603, 8.421, 16.149], [5.282, 10.004, 14.555], [2.306, 3.64, 15.173], [1.882, 10.195, 15.235], [4.789, 5.246, 11.579], [10.867, 5.235, 16.116], [1.655, 3.828, 17.688], [4.154, 6.531, 19.991], [5.779, 6.816, 15.597], [7.253, 9.271, 14.044], [3.234, 1.009, 14.805], [2.035, 6.355, 17.886], [5.332, 10.067, 16.676], [9.099, 9.503, 15.101]]}, "run_times": ["melt and quench of 2 cells with the learned potential PET-MAD, 64 runs (168 atoms): 2,389 to 7,216 s each on 4 vCPUs (AMD EPYC, Intel Xeon).", "r²SCAN relaxation, 128 runs (168 atoms): 129 to 948 s each on 16 vCPUs (AMD EPYC, Intel Xeon).", "HSE06 single point, 4 runs (168 atoms): 418 to 875 s each on 16 vCPUs (AMD EPYC, Intel Xeon)."]}